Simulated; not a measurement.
{"material": "GaN with Zn on 16.7% of the cation sites and Nb on 8.33% of the cation sites, stress-free", "series": ["GaN with 8 X on cation sites and 4 Nb on cation sites, in a cell of 48 formula units, stress-free: the element X changes", "GaN with 2n Zn on cation sites and n Nb on cation sites, in a cell of 48 formula units, stress-free: the number n changes", "GaN with 8 Zn on cation sites and 4 X on cation sites, in a cell of 48 formula units, stress-free: the element X changes"], "method": "Plane-wave PAW DFT in our DFT code, with static nuclei, in a neutral periodic cell of 48 formula units, Ga36Zn8Nb4N48. Structures were searched with the learned potential PET-MAD, which also proposed the steps, and relaxed on r²SCAN+rVV10's forces at the k-point (¼, ¼, ¼). Values in r²SCAN, PBEsol and LDA are each relaxed again in that functional, on its own lattice, and HSE06's are single points on the r²SCAN+rVV10 structures. Energies, gaps and charges are taken on four k-points that include Γ, after a search for lower electronic states, which also tries spin in the main method, and in the others if the gap is narrow. A gap is between the last filled and the first empty level there, a defect's included. The smooth cutoff is centred at 570 eV, or 510 eV in HSE06. The cell's size and c/a are free, and it keeps its hexagonal shape. The cations are in one fixed quasi-random arrangement. Coordinations are Hoppe's effective ones, with their weighted bond lengths. The dopants' and vacancies' sites aren't searched again in the reversed state, so it can differ in energy. Uniform reversal is a climbing elastic band on which the columns of atoms along c are held in step. The atoms are otherwise free. A barrier is its top over the starting state. That top wasn't tested for a second unstable direction, so a lower way may lie beside it. The polarisation is half the charge that a reversal moves along c, by Berry phases. Those phases, and the images' and the reversed state's energies, are at (¼, ¼, ¼). The steepest slope is the field along c at which the band's own path would run downhill throughout. Nothing is relaxed in a field, so it only estimates the intrinsic coercive field. Real films switch by nuclei and moving walls, at lower fields. The free path holds no atoms, and its barrier depends on the cell's size. It was searched with PET-MAD, on which its way between the saddles rests. The other methods have only the saddle that is highest in the main one.", "known_errors": ["The checks against measurements give mean differences, for r²SCAN+rVV10 unless another method is named. Our marks were set beforehand. A value's is in brackets, and changes between compositions or stresses have to be within 50% of their size, with 80% going the right way.", "The polarisation, against the remanent one of AlScN, AlBN, AlYN, AlGdN, GaScN and ZnMgO films: 7% off on 15 values (mark 10%); the changes are 37% off; 6 of 6 go the right way. This met our marks.", "The steepest slope of a uniform reversal's energy against its polarisation, in stress-free cells, against alloy films' coercive fields: 4.0 times as large on 9 values (mark 50%). This missed our marks. In clamped AlScN it's 6 times. Films switch by nuclei and moving walls.", "That slope's relative changes, against those of coercive fields: the changes are 39% off; 12 of 14 go the right way. This met our marks.", "Barriers have no measured values. Other dopants weren't checked, nor the effects of vacancies.", "VASP's r²SCAN+rVV10 differs by 1% on 6 barriers (of 228 meV per formula unit on average).", "In undoped crystals, on 24 barriers (of 409 meV per formula unit on average), the differences from the RPA are 3% for r²SCAN+rVV10, 4% for r²SCAN, 8% for PBEsol, 4% for LDA and 2% for HSE06.", "The free path is searched twice, the second time harder, and the lower sound one is kept. ", "Our DFT code warns that the Berry phases' mesh is coarse, but 2×2×4 k-points changed 7 polarisations by 0.2% at most.", "Another quasi-random arrangement of the dopants changed 12 uniform barriers by 4% on average, and 19 meV per formula unit at most."], "starting_state": {"r²SCAN+rVV10": {"a_A": 3.214, "c_A": 5.202, "c_over_a": 1.618, "mean_u": 0.3773, "least_and_most_buckling_of_a_column_A": [0.56, 0.7], "volume_per_cation_site_A3": 23.27, "by_element": {"Ga": {"coordination": 3.9, "bond_A": 1.945, "bader_charge_e": 1.66}, "Zn": {"coordination": 3.9, "bond_A": 2.02, "bader_charge_e": 1.12}, "Nb": {"coordination": 3.9, "bond_A": 1.949, "bader_charge_e": 2.36}, "N": {"coordination": 3.9, "bond_A": 1.958, "bader_charge_e": -1.63}}}, "gap_eV": {"r²SCAN+rVV10": 1.44, "HSE06": 2.29}}, "uniform_reversal": {"by the layered hexagonal structure": {"motion": "Each buckled layer flattens, and buckles the other way.", "barrier_meV_per_formula_unit": {"r²SCAN+rVV10": 367.1, "r²SCAN": 374.9, "PBEsol": 346.5, "LDA": 357.6, "HSE06": 371.0}, "polarisation_uC_per_cm2": {"r²SCAN+rVV10": 131.4, "r²SCAN": 130.8, "PBEsol": 131.3, "LDA": 133.9}, "steepest_slope_as_a_field_there_and_back_MV_per_cm": {"r²SCAN+rVV10": [33.1, 32.0], "r²SCAN": [32.9, 32.1], "PBEsol": [31.2, 30.2], "LDA": [32.5, 31.3]}, "reversed_state's_energy_meV_per_formula_unit": {"r²SCAN+rVV10": 1.8, "r²SCAN": 1.8, "PBEsol": 1.4, "LDA": 1.4}, "r²SCAN+rVV10": {"anions'_mean_travel_against_the_cations_A": 1.276, "effective_charge_of_an_anion_over_that_travel_e": -2.99, "images": {"charge_switched_uC_per_cm2": [0.0, 6.6, 17.4, 35.1, 61.2, 92.6, 130.1, 168.9, 203.4, 227.6, 245.2, 256.2, 262.9], "energy_meV_per_formula_unit": [0.0, 19.6, 71.5, 149.9, 246.2, 329.6, 366.7, 327.7, 234.7, 147.2, 71.3, 20.7, 1.8], "largest_force_left_eV_per_A": 0.05}}, "top": {"r²SCAN+rVV10": {"a_A": 3.344, "c_A": 4.676, "c_over_a": 1.398, "mean_u": 0.4989, "least_and_most_buckling_of_a_column_A": [0.0, 0.01], "volume_per_cation_site_A3": 22.64, "by_element": {"Ga": {"coordination": 3.7, "bond_A": 1.954, "bader_charge_e": 1.7}, "Zn": {"coordination": 3.6, "bond_A": 2.017, "bader_charge_e": 1.14}, "Nb": {"coordination": 3.9, "bond_A": 1.978, "bader_charge_e": 2.39}, "N": {"coordination": 3.7, "bond_A": 1.966, "bader_charge_e": -1.66}}}, "gap_eV": {"r²SCAN+rVV10": 1.2, "HSE06": 1.93}}}}, "lowest_free_path_found": {"search": "PET-MAD relaxed 10 paths, towards 1 reversed state. The one that was kept, by its r²SCAN+rVV10 top, began as the route by the layered hexagonal structure, taken by single columns. It has 16 high summits in PET-MAD, of which r²SCAN+rVV10 refined 1.", "barrier_meV_per_formula_unit": {"r²SCAN+rVV10": 108.0, "r²SCAN": 103.4, "PBEsol": 100.8, "LDA": 105.7, "HSE06": 102.2}, "r²SCAN+rVV10": {"barrier_eV_per_cell": 5.18, "barrier_over_the_lowest_uniform_one": 0.29, "columns_at_the_top": {"under a fifth of the way": 17, "on their way": 1, "over four fifths of the way": 6}}, "top": {"r²SCAN+rVV10": {"a_A": 3.23, "c_A": 5.248, "c_over_a": 1.625, "mean_u": 0.4437, "least_and_most_buckling_of_a_column_A": [-0.67, 0.72], "volume_per_cation_site_A3": 23.7, "by_element": {"Ga": {"coordination": 3.9, "bond_A": 1.942, "bader_charge_e": 1.67}, "Zn": {"coordination": 3.8, "bond_A": 2.015, "bader_charge_e": 1.12}, "Nb": {"coordination": 3.8, "bond_A": 1.955, "bader_charge_e": 2.36}, "N": {"coordination": 3.9, "bond_A": 1.957, "bader_charge_e": -1.63}}}, "gap_eV": {"r²SCAN+rVV10": 1.11, "HSE06": 1.92}}}, "changes": {"from": "GaN, stress-free", "the barrier to uniform reversal by the layered hexagonal structure, in meV per formula unit": {"r²SCAN+rVV10": -123.1, "r²SCAN": -120.5, "PBEsol": -121.6, "LDA": -129.4, "HSE06": -118.7, "methods_agree_on_the_sign": "yes"}, "the barrier on the lowest free path found, in meV per formula unit": {"r²SCAN+rVV10": -18.2, "r²SCAN": -16.6, "PBEsol": -17.7, "LDA": -20.9, "HSE06": -14.2, "methods_agree_on_the_sign": "yes"}, "the polarisation that reverses by the layered hexagonal structure, in μC/cm²": {"r²SCAN+rVV10": -2.8, "r²SCAN": -2.7, "PBEsol": -2.4, "LDA": -2.7, "methods_agree_on_the_sign": "yes"}}, "r²SCAN+rVV10_structure_at_the_top_by_the_layered_hexagonal_structure": {"cell_A": [[10.032, 0.0, 0.0], [0.0, 11.584, 0.0], [0.0, 0.0, 9.352]], "fractional_positions": {"Ga": "0.0000 0.0030 0.9689; 0.1632 0.2523 0.9778; 0.9975 0.1651 0.2214; 0.1628 0.4139 0.2326; 0.9998 0.9987 0.4700; 0.1646 0.2471 0.4604; 0.9945 0.1678 0.7169; 0.1572 0.4148 0.7061; 0.9975 0.4959 0.9762; 0.0022 0.6640 0.2087; 0.1673 0.9232 0.2076; 0.9945 0.5005 0.4627; 0.1591 0.7555 0.4717; 0.9975 0.6621 0.7305; 0.1646 0.9206 0.7314; 0.3342 0.1657 0.2134; 0.5030 0.4118 0.2204; 0.5032 0.2475 0.4600; 0.3323 0.4945 0.9693; 0.5027 0.7519 0.9623; 0.5006 0.9259 0.2109; 0.5040 0.7575 0.4769; 0.5054 0.9222 0.7277; 0.8332 0.2518 0.9760; 0.6667 0.1629 0.2038; 0.6684 0.0014 0.4693; 0.8289 0.2491 0.4627; 0.6714 0.1653 0.7348; 0.8354 0.4141 0.7185; 0.6656 0.4982 0.9526; 0.8363 0.7517 0.9594; 0.8347 0.9199 0.2128; 0.6659 0.4962 0.4867; 0.8383 0.7539 0.4805; 0.6724 0.6666 0.7190; 0.8331 0.9215 0.7269", "Zn": "0.1622 0.7524 0.9680; 0.3332 0.0012 0.9746; 0.5016 0.2533 0.9789; 0.3328 0.0000 0.4638; 0.5003 0.4120 0.7194; 0.3356 0.4919 0.4725; 0.6694 0.9994 0.9697; 0.8355 0.4125 0.2205", "Nb": "0.3350 0.1668 0.7251; 0.3297 0.6662 0.2229; 0.3311 0.6633 0.7170; 0.6729 0.6643 0.2212", "N": "0.0019 0.0001 0.2179; 0.1673 0.2483 0.2198; 0.9982 0.1656 0.4675; 0.1594 0.4143 0.4685; 0.9979 0.0022 0.7199; 0.1615 0.2510 0.7172; 0.9993 0.1693 0.9698; 0.1655 0.4174 0.9691; 0.0041 0.5016 0.2200; 0.1663 0.7526 0.2235; 0.9992 0.6668 0.4680; 0.1614 0.9154 0.4774; 0.9990 0.5009 0.7178; 0.1652 0.7469 0.7153; 0.9949 0.6618 0.9700; 0.1612 0.9187 0.9604; 0.3329 0.0016 0.2175; 0.4989 0.2443 0.2264; 0.3315 0.1737 0.4822; 0.5066 0.4157 0.4464; 0.3354 0.9991 0.7188; 0.5034 0.2447 0.7097; 0.3270 0.1741 0.9540; 0.5006 0.4247 0.9926; 0.3279 0.5017 0.2171; 0.4982 0.7530 0.2193; 0.3343 0.6729 0.4698; 0.5046 0.9159 0.4743; 0.3254 0.4993 0.7235; 0.5041 0.7472 0.7193; 0.3382 0.6642 0.9690; 0.5015 0.9114 0.9633; 0.6675 0.9981 0.2315; 0.8323 0.2446 0.2204; 0.6671 0.1663 0.4706; 0.8313 0.4169 0.4823; 0.6703 0.0004 0.7066; 0.8331 0.2498 0.7169; 0.6712 0.1689 0.9673; 0.8312 0.4174 0.9557; 0.6694 0.5045 0.2188; 0.8390 0.7482 0.2196; 0.6676 0.6677 0.4602; 0.8354 0.9153 0.4631; 0.6672 0.5045 0.7200; 0.8341 0.7518 0.7200; 0.6679 0.6679 0.9795; 0.8397 0.9131 0.9756"}}, "run_times": ["one route's r²SCAN+rVV10 relaxations and elastic bands in our DFT code, with starts and steps from PET-MAD (96 atoms): 1,287 s on 8 vCPUs (Intel Xeon).", "a search for paths with PET-MAD, and its r²SCAN+rVV10 saddles in our DFT code, 2 runs (96 atoms): 2,187 to 4,024 s each on 16 vCPUs (Intel Xeon).", "r²SCAN+rVV10 single points in our DFT code, with a search for lower electronic states and Bader charges (96 atoms): 851 s on 8 vCPUs (AMD EPYC).", "the phases, bands and saddle relaxed again in r²SCAN, in our DFT code, with steps from PET-MAD (96 atoms): 763 s on 8 vCPUs (Intel Xeon).", "r²SCAN single points in our DFT code, with a search for lower electronic states (96 atoms): 799 s on 8 vCPUs (Intel Xeon).", "the phases, bands and saddle relaxed again in PBEsol, in our DFT code, with steps from PET-MAD (96 atoms): 544 s on 8 vCPUs (Intel Xeon).", "PBEsol single points in our DFT code, with a search for lower electronic states (96 atoms): 410 s on 8 vCPUs (Intel Xeon).", "the phases, bands and saddle relaxed again in LDA, in our DFT code, with steps from PET-MAD (96 atoms): 465 s on 8 vCPUs (Intel Xeon).", "LDA single points in our DFT code, with a search for lower electronic states (96 atoms): 459 s on 8 vCPUs (Intel Xeon).", "HSE06 single points in our DFT code, with a search for lower electronic states (96 atoms): 13,797 s on 16 vCPUs (Intel Xeon).", "r²SCAN+rVV10 single points in our DFT code, with a search for lower electronic states and Berry phases (96 atoms): 932 s on 8 vCPUs (Intel Xeon).", "r²SCAN single points in our DFT code, with a search for lower electronic states and Berry phases (96 atoms): 622 s on 8 vCPUs (Intel Xeon).", "PBEsol single points in our DFT code, with a search for lower electronic states and Berry phases (96 atoms): 503 s on 8 vCPUs (Intel Xeon).", "LDA single points in our DFT code, with a search for lower electronic states and Berry phases (96 atoms): 379 s on 8 vCPUs (Intel Xeon)."]}